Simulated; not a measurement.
{"formula": "Na2Co(SeO4)2·2H2O", "space_group": "P-1", "property": "lattice thermal conductivity", "of": {"temperature_K": 600}, "method": {"name": "the phonons' Boltzmann equation with three-phonon, four-phonon and isotope scattering but none by spins, and wave-like tunnelling between branches, on forces from r²SCAN+U", "program": "The DFT code, phono3py 4.13 and FourPhonon 1.3, with our own scripts for the force constants", "known_error": "In our tests near 300 K, some in PBEsol, crystals that were too anharmonic for this method or had imaginary modes came out at 0.3 to 4 times the measured value."}, "notes": ["The forces are those of the antiferromagnetic state that was calculated, at 0 K. Heat that the spins carry is left out, and so is their scattering of phonons. That scattering would lower the lattice's part, above all where the spins are disordered. In our test at 300 K, MnF₂, MnO and MnTe, and NiO and Fe₂O₃ with a U, came out at 0.7 to 1.4 times their measured conductivities, but Cr₂O₃ at 3.4 times.", "An element's sites are numbered in the order in which the structure lists them.", "Wavevectors q are in the reciprocal axes of the conventional cell.", "The remaining notes are on the crystal's structure and ground state.", "In our tests on oxides, the gap in r²SCAN with a U missed measured ones by 0.5 eV on average, and was about as often too wide as too narrow.", "r²SCAN+U can choose the wrong magnetic order, or give one to a crystal that really has none."], "caution": "Some of these results are doubtful; see the notes after them.", "structure": {"cell": {"a": 5.526, "b": 5.939, "c": 7.172, "alpha": 108.56, "beta": 98.63, "gamma": 107.51}, "sites": [["Na", "2i", 0.3442, 0.7186, 0.2504], ["Co", "1a", 0, 0, 0], ["H", "2i", 0.0807, 0.1554, 0.7012], ["H", "2i", 0.14, 0.1218, 0.3905], ["Se", "2i", 0.3289, 0.6663, 0.7601], ["O", "2i", 0.0695, 0.9584, 0.2721], ["O", "2i", 0.0787, 0.6626, 0.8647], ["O", "2i", 0.2843, 0.3656, 0.6281], ["O", "2i", 0.3509, 0.8314, 0.6167], ["O", "2i", 0.4023, 0.228, 0.0489]], "relaxed_in": "r²SCAN+U (U = 2.3 eV on Co)", "starting_structure": "a measured one from the Crystallography Open Database"}, "values": {"conductivity_W_per_m_K": null}, "ground_state": {"method": "r²SCAN+U", "program": "dft", "energy_above_hull_meV_per_atom": 0, "magnetic_order": "antiferromagnetic"}, "notes_on_the_results": {"notes": ["The conductivity isn't settled, since the calculation gives its phonons a mean width of 16.3% of their frequencies, counting none as over 100%, which is too wide for the method, whose limit is 8%. That width may be the method's error, since the crystal has stiff bonds, with phonons up to 3457 cm⁻¹, and where such bonds swing, as in a molecular ion, this method can overstate four-phonon scattering. Without four-phonon scattering, whose calculated rates are unsure once they are so high, the mean width would be 5.2%. The fitted force constants give no imaginary phonon.", "The solution itself came to 1.44 W/(m K), as a mean over directions. That and the figures below may be far off, and count as no values. In our tests, crystals that were too anharmonic mostly came out at 0.4 to 0.9 times their measured conductivities, but CuI at 4 times. The force constants were fitted to the forces in 70 randomly displaced supercells, with Born charges found by perturbation theory with PBEsol+U, on the crystal as relaxed in that, with a U of 3.32 eV on Co.", "By direction, the solution came to 1.53 W/(m K) along a, 1.46 along b and 1.12 along c, and its principal values are 1.01, 1.52 and 1.79. The lowest lies 28° from c.", "The heat capacity is 3.15 MJ/(m³ K). In displacements as large as classical thermal motion's, the cubic forces are 26% of the harmonic ones. The strongest bonds set that figure, which says little of a loosely held atom. Over all the modes, most of which carry little heat, the phonons' widths are on average 16.3% of their frequencies, and would be 5.2% without four-phonon scattering. Four-phonon collisions make 34% of the scattering of those that carry the heat.", "Half of the heat is carried by phonons below 56 cm⁻¹, and nine tenths below 183, in a spectrum that reaches 3457 and whose widest gap runs from 1708 to 3262. Half is carried by free paths of over 4.3 nm, in modes that hold 0.84% of the heat capacity. Half is carried by phonons that are faster than 2.6 km/s, and half by those that live longer than 1.6 ps. These medians follow whichever modes still carry the heat, so more scattering can raise them.", "By frequency, in steps of 50 cm⁻¹ from zero, the shares of the heat are 41, 42, 5, 3, 2, 1, 1 and 1%, with 4% above 400. By branch, counted from the lowest at each wavevector, the first 6 carry 29, 27, 23, 3, 1 and 1%, and the other 51 together 16%.", "These are the 8 modes with the largest shares of the heat on this mesh of 343 wavevectors, each with its number of equivalent wavevectors, its frequency, speed and lifetime, and their joint share: branch 1 at q = (0, 0, 1/7), ×2, 19 cm⁻¹, 2.6 km/s, 13 ps, 2.6%; branch 3 at q = (1/7, 0, −1/7), ×2, 48 cm⁻¹, 5.0 km/s, 2.8 ps, 2.5%; branch 3 at q = (1/7, −1/7, 0), ×2, 56 cm⁻¹, 5.0 km/s, 2.4 ps, 2.4%; branch 1 at q = (1/7, −1/7, 0), ×2, 23 cm⁻¹, 2.9 km/s, 7.5 ps, 2.4%; branch 3 at q = (0, 0, 1/7), ×2, 35 cm⁻¹, 4.8 km/s, 3.1 ps, 2.0%; branch 3 at q = (0, 1/7, 0), ×2, 47 cm⁻¹, 4.8 km/s, 2.3 ps, 1.9%; branch 3 at q = (1/7, 0, 0), ×2, 46 cm⁻¹, 4.9 km/s, 2.0 ps, 1.9%; branch 3 at q = (1/7, −1/7, 1/7), ×2, 56 cm⁻¹, 4.7 km/s, 2.5 ps, 1.8%. The modes nearest Γ also stand for the longer waves that the mesh misses, so their shares, and those of the lowest frequencies, depend on the mesh. The four-phonon rates are sampled at random, so the lifetime and share of a mode that is scattered mostly that way can be far off.", "It would be 29% higher without four-phonon scattering, the same with one isotope of each element, and the same by relaxation times. Tunnelling between modes gives 59% of it, or 0.84 W/(m K), which is left out of the shares of the heat above. Our own correction for the longest sound waves, which phono3py's mesh samples poorly, gives 6% of the conductivity. In grains of 100 nm, whose walls scatter every phonon, it is 1.40 W/(m K), or 97% as much. That includes 0.84 W/(m K) of tunnelling, which was calculated again with the walls' scattering added to the modes' widths. Of the heat in those grains, tunnelling aside, half is carried below 57 cm⁻¹ and nine tenths below 195, and the lowest three branches carry 78%. With tunnelling, the conductivity within such a grain is 1.49 W/(m K) along a, 1.42 along b and 1.09 along c. Tunnelling isn't calculated again for the mean values without four-phonon scattering and with one isotope of each element, but is held at 0.84 W/(m K).", "By the fitted force constants, the lowest optical mode at Γ is 82 cm⁻¹, with 47% of its kinetic energy on O (18% on O3 and 11% on O4), 41% on Se and 11% on Na; and the lowest mode of the waves that double the cell, at q = (0, 1/2, 0), is 42 cm⁻¹, with 42% of its kinetic energy on O (22% on O5 and 13% on O2), 30% on Se and 19% on Co. A mode can be low because its atoms are heavy, so these shares needn't show which atom is held most loosely.", "At 600 K its phonons are strongly damped. Heat then also shifts their frequencies, which is left out, and can change the value by a third or more. The widths and the four-phonon share may be too high, and the conductivity too low, since the crystal has stiff bonds, with phonons up to 3457 cm⁻¹, and where such bonds swing, as in a molecular ion, this method can overstate four-phonon scattering. Hydrogen's zero-point motion is large, and its effect on the force constants is left out. In our test, r²SCAN gave LiH 1.5 times its measured conductivity, and NaH 3 times a pressed pellet's.", "A separate calculation of its harmonic spectrum, by frozen waves, found no imaginary mode at its own wavevectors."]}, "run_times": {"this_property": ["Drawing of randomly displaced supercells: 7 s on 4 vCPUs (AMD EPYC).", "r²SCAN+U single point, 74 runs (spin-polarised): from 24 s (114 atoms, 2 k-points) to 4.3 min (190 atoms, 6 k-points) on 16 vCPUs (AMD EPYC), summing to 91 min.", "PBEsol+U single point, 3 runs (38 atoms, spin-polarised): from 11 s (24 k-points) to 47 s (112 k-points) on 16 vCPUs (AMD EPYC), summing to 69 s.", "PBEsol+U search for the lowest filling of the orbitals (38 atoms, 8 k-points, spin-polarised, light settings): 99 s on 4 vCPUs (AMD EPYC).", "PBEsol+U relaxation (38 atoms, 24 k-points, spin-polarised, 7 steps): 54 s on 16 vCPUs (AMD EPYC).", "PBEsol+U single point with band energies, 2 runs (38 atoms, 112 k-points, spin-polarised): 45 s (bands at 29 k-points) and 60 s (bands at 117 k-points) on 16 vCPUs (AMD EPYC).", "PBEsol+U DFPT permittivity and Born charges with their ground state (38 atoms, 48 k-points, further k-points of its own for the field's response, spin-polarised): 7.5 min on 16 vCPUs (AMD EPYC).", "phono3py and FourPhonon, phonon Boltzmann transport with three-phonon scattering and randomly sampled four-phonon processes, after a fit of force constants to given forces (19 atoms, 343 three-phonon q-points): 11 min on 16 vCPUs (AMD EPYC).", "Together these used 30 vCPU-hours."]}}